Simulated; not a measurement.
{"material": "amorphous SiO₂/largely crystalline HfO₂ with an oxide layer of 50% V and 50% Zr", "family": "dipole layers between amorphous silica and largely crystalline hafnia", "design": {"dopant": "V", "codopant": "Zr", "share": 50}, "added_cations_1e14_per_cm2": {"V": 3.63, "Zr": 3.63}, "method": "Learned potentials made this structure. NEP89 quenched the two films, and PET-MAD relaxed them, and then, with every mass set to 25 u, melted the middle of the stack at 5000 K, held it at 3200 K for 4.5 ps, cooled it to 1400 K in 9 ps and then to 100 K, and relaxed it. r²SCAN at 500 eV (PAW, Γ point, dipole correction) then relaxed it for up to 12 steps, towards 0.12 eV/Å. Atoms tagged 0 stayed where the potentials put them, and those tagged 2 moved as one body. The undoped stacks' and crystalline oxides' values were calculated beforehand in the DFT code, with the same PAW files. A threshold shift is the vacuum step of a blank, which is the same stack with a layer of HfO₂, less this stack's.", "check_against_measurements": "This method missed its check: for six elements, differences between mean shifts were 0.32 V off, where 0.25 was allowed and predicting no change gives 0.44. That supports a large change's direction, and not its size. The other quantities are unchecked. No measured shift was compared for V. No measured shift was compared for Zr.", "limits": "There is no silicon channel, gate metal or fixed charge, and the layer was put at the interface by hand. The potentials have no explicit long-range electrostatics. PET-MAD's energies favour large dipoles more than r²SCAN's do, so it probably exaggerates differences between layers. The slab's free faces can set its gap. The melt's height is fixed by an assumed volume for each oxide, which the added thickness mostly repeats.", "note": "This is one small glass. Its step scatters from glass to glass by 0.6 to 1.2 V, depending on the layer, so only the mean of many is a prediction. A state's shares are as the DFT code divides it among the atoms, and another division would give other shares.", "zero_of_the_shifts": "The blank only adds HfO₂ to HfO₂, which should shift nothing, yet its vacuum step lies 0.26 ± 0.05 V from that of the stack with no layer, for an unknown cause. So the zero of these shifts is unsure by about that much, and those from the blank were mostly more negative than the measured ones. This layer's mean shift is negative from the blank and positive from the stack with no layer, so the calculation doesn't show which way it moves a threshold.", "threshold_shift_of_all_cells_V": {"mean": -0.211, "standard_error": 0.069, "cells": 127, "mean_from_the_stack_with_no_layer": 0.052}, "r2SCAN": {"vacuum_step_hafnia_less_silica_eV": -0.549, "slab_gap_eV": 1.602, "highest_filled_state_shares": {"O": 0.95, "Si": 0.0, "Hf": 0.05, "Zr": 0.0, "V": 0.0}, "lowest_empty_state_shares": {"O": 0.28, "Si": 0.02, "Hf": 0.0, "Zr": 0.0, "V": 0.7}, "threshold_shift_V": -0.417, "largest_force_left_eV_per_angstrom": 0.093, "dopants": {"V": {"effective_coordination_number": 3.74, "oxygen_bond_angstrom": 1.703, "share_of_its_oxygens_on_Si": 0.21, "share_of_its_oxygens_on_Hf": 0.36}, "Zr": {"effective_coordination_number": 5.36, "oxygen_bond_angstrom": 2.074, "share_of_its_oxygens_on_Si": 0.21, "share_of_its_oxygens_on_Hf": 0.58}}, "Si_O_Si_bridges": 45, "oxygens_on_one_Si": 7, "O_O_bonds": 0}, "HSE06_on_that_structure": {"vacuum_step_hafnia_less_silica_eV": -0.587, "slab_gap_eV": 2.696}, "structure_from_the_learned_potentials": {"cell_angstrom": [10.5, 10.5, 30.0], "elements": "O Si Si Si O O O Si O O O O O O O Si O O Si Si O O Si O O Si O O Si O Si O Si O Si O O O Si O O O O O Si Si O O O Si O O O O Si O O Si O O O O O Si O Si O Si Si Si O O O O Hf O O O Hf Hf O Hf O Hf Hf O O Hf O O O O Hf O O O O Hf Hf O O O Hf O O Hf O O O O Hf O Hf Hf O O Hf Hf Hf O O O O O O O O O Hf O O Hf Hf Hf Hf O O O O Hf O O O O O Zr V O O V O O Zr Zr O O O O O O O O O Zr O O V O O V", "tags": "00010101100101010011101101110001011110000001000010010101011110101100010112121211111222221212111212222222112122211212121121221211112122121122211111111111111111111111111111", "positions_angstrom": [[7.743, 0.365, 5.776], [9.655, 6.299, 8.395], [7.18, 1.645, 6.652], [8.081, 6.714, 11.168], [1.966, 5.513, 5.978], [2.836, 3.724, 10.012], [10.245, 7.582, 7.61], [2.683, 9.424, 10.45], [2.186, 0.39, 10.996], [6.762, 8.245, 5.582], [7.498, 1.3, 8.23], [10.178, 0.147, 10.837], [8.402, 5.485, 7.745], [4.851, 6.92, 12.604], [0.429, 5.288, 8.317], [10.115, 10.436, 12.467], [3.124, 0.401, 7.003], [3.268, 7.054, 7.741], [1.514, 7.91, 12.673], [3.502, 3.368, 11.446], [6.788, 5.747, 11.032], [9.973, 4.476, 6.025], [5.21, 5.939, 11.354], [7.413, 8.169, 11.459], [5.882, 6.712, 7.569], [10.108, 5.663, 13.239], [3.382, 5.556, 14.408], [7.237, 10.396, 10.341], [1.796, 0.036, 7.873], [5.55, 1.588, 6.452], [4.544, 6.226, 8.327], [2.119, 8.132, 11.181], [3.195, 3.532, 8.419], [9.087, 6.705, 9.874], [0.693, 2.861, 12.841], [0.186, 1.27, 13.214], [10.169, 4.139, 12.71], [1.057, 1.199, 8.767], [6.973, 10.341, 8.778], [4.412, 6.795, 5.443], [4.245, 4.676, 7.945], [9.366, 8.758, 5.591], [4.045, 2.17, 8.528], [4.584, 4.504, 11.767], [7.913, 9.271, 6.171], [8.308, 4.665, 6.347], [7.144, 5.593, 5.544], [2.264, 9.379, 8.918], [4.394, 1.959, 11.51], [2.872, 6.86, 6.163], [5.365, 10.351, 8.42], [4.581, 6.455, 9.933], [7.734, 9.245, 7.82], [4.265, 9.586, 10.854], [6.051, 6.814, 5.958], [0.682, 2.557, 11.136], [7.751, 3.126, 6.321], [4.019, 6.992, 14.028], [0.42, 9.088, 12.874], [2.736, 8.033, 13.761], [0.948, 6.421, 12.683], [1.903, 3.441, 7.407], [8.863, 6.355, 12.501], [0.908, 4.65, 6.884], [2.449, 3.241, 12.722], [7.341, 9.723, 11.801], [0.64, 10.018, 6.902], [0.274, 8.526, 6.411], [4.538, 0.976, 7.57], [0.854, 1.174, 10.378], [1.712, 7.989, 5.773], [8.54, 10.219, 12.741], [6.057, 3.976, 20.876], [2.214, 5.789, 22.736], [10.021, 2.486, 20.422], [10.187, 2.294, 22.529], [4.869, 7.561, 15.276], [2.215, 9.289, 22.739], [4.487, 2.37, 20.412], [4.944, 5.885, 20.483], [1.088, 0.675, 17.458], [10.126, 5.868, 20.497], [8.38, 6.72, 17.485], [3.68, 9.288, 24.136], [6.345, 0.545, 23.034], [7.46, 2.296, 22.737], [4.932, 5.794, 22.552], [6.345, 7.543, 23.035], [0.954, 9.893, 15.327], [4.975, 0.542, 24.509], [3.6, 7.381, 20.339], [7.791, 4.045, 24.553], [10.246, 9.644, 17.25], [6.301, 5.766, 18.969], [8.858, 4.287, 20.032], [7.457, 9.294, 22.74], [3.033, 2.231, 18.984], [3.68, 2.288, 24.136], [8.937, 2.293, 24.117], [10.229, 7.543, 24.484], [7.789, 0.546, 24.552], [10.186, 5.792, 22.529], [3.679, 5.788, 24.134], [4.932, 9.294, 22.553], [1.042, 7.282, 20.859], [1.983, 0.467, 19.28], [2.532, 7.538, 24.553], [8.333, 1.878, 19.481], [2.532, 4.038, 24.552], [4.976, 7.54, 24.51], [1.1, 0.538, 23.017], [8.754, 7.211, 20.364], [1.81, 7.692, 19.016], [1.1, 4.038, 23.015], [0.799, 0.92, 20.825], [2.532, 0.538, 24.557], [7.155, 3.815, 19.031], [8.937, 5.792, 24.117], [10.031, 6.037, 16.75], [6.601, 0.471, 16.93], [10.231, 4.04, 24.485], [9.856, 4.071, 16.863], [10.228, 0.543, 24.485], [4.976, 4.042, 24.511], [3.623, 0.487, 20.689], [4.933, 2.295, 22.554], [6.208, 0.188, 20.725], [5.784, 8.878, 18.61], [4.641, 9.194, 20.433], [3.62, 4.354, 20.143], [2.215, 2.287, 22.739], [7.491, 7.606, 19.0], [1.1, 7.539, 23.015], [8.936, 9.292, 24.117], [7.086, 0.442, 18.939], [7.459, 5.794, 22.738], [7.024, 3.646, 17.026], [6.114, 7.618, 20.89], [7.79, 7.543, 24.551], [6.345, 4.044, 23.035], [10.185, 9.293, 22.529], [2.164, 3.886, 16.828], [0.881, 4.062, 20.87], [0.571, 7.802, 17.12], [3.43, 0.121, 13.37], [4.396, 8.261, 17.109], [2.478, 10.461, 15.036], [10.034, 5.993, 14.805], [6.028, 10.302, 12.63], [6.585, 3.325, 15.365], [9.245, 1.24, 16.783], [7.022, 4.557, 14.475], [2.036, 4.051, 18.878], [2.972, 3.724, 14.936], [3.215, 9.328, 18.785], [0.534, 2.709, 18.721], [3.549, 9.781, 16.144], [5.823, 2.209, 18.977], [7.466, 1.832, 14.705], [2.498, 1.578, 15.425], [8.443, 9.474, 18.508], [3.26, 6.856, 17.73], [4.854, 3.093, 15.151], [0.452, 2.519, 16.494], [8.611, 9.588, 15.633], [0.748, 5.775, 18.708], [4.466, 0.318, 12.092], [0.655, 9.346, 19.088], [0.923, 3.214, 14.557], [7.927, 0.598, 15.87]]}, "structure_after_r2SCAN": {"cell_angstrom": [10.5, 10.5, 30.0], "elements": "O Si Si Si O O O Si O O O O O O O Si O O Si Si O O Si O O Si O O Si O Si O Si O Si O O O Si O O O O O Si Si O O O Si O O O O Si O O Si O O O O O Si O Si O Si Si Si O O O O Hf O O O Hf Hf O Hf O Hf Hf O O Hf O O O O Hf O O O O Hf Hf O O O Hf O O Hf O O O O Hf O Hf Hf O O Hf Hf Hf O O O O O O O O O Hf O O Hf Hf Hf Hf O O O O Hf O O O O O Zr V O O V O O Zr Zr O O O O O O O O O Zr O O V O O V", "tags": "00010101100101010011101101110001011110000001000010010101011110101100010112121211111222221212111212222222112122211212121121221211112122121122211111111111111111111111111111", "positions_angstrom": [[7.743, 0.365, 5.776], [9.655, 6.299, 8.395], [7.18, 1.645, 6.652], [8.126, 6.658, 11.173], [1.966, 5.513, 5.978], [2.842, 3.691, 10.011], [10.245, 7.582, 7.61], [2.722, 9.388, 10.436], [2.237, 0.351, 10.986], [6.762, 8.245, 5.582], [7.498, 1.3, 8.23], [10.242, 0.06, 10.819], [8.402, 5.485, 7.745], [4.908, 6.831, 12.557], [0.429, 5.288, 8.317], [10.187, 10.34, 12.448], [3.124, 0.401, 7.003], [3.268, 7.054, 7.741], [1.574, 7.809, 12.629], [3.569, 3.294, 11.405], [6.842, 5.693, 10.978], [9.973, 4.476, 6.025], [5.268, 5.87, 11.308], [7.458, 8.108, 11.465], [5.882, 6.712, 7.569], [10.18, 5.565, 13.196], [3.482, 5.439, 14.366], [7.271, 10.348, 10.332], [1.796, 0.036, 7.873], [5.55, 1.588, 6.452], [4.544, 6.226, 8.327], [2.183, 8.079, 11.148], [3.195, 3.532, 8.419], [9.126, 6.694, 9.879], [0.773, 2.768, 12.846], [0.268, 1.163, 13.199], [10.23, 4.031, 12.724], [1.057, 1.199, 8.767], [6.973, 10.341, 8.778], [4.412, 6.795, 5.443], [4.245, 4.676, 7.945], [9.366, 8.758, 5.591], [4.045, 2.17, 8.528], [4.672, 4.418, 11.69], [7.913, 9.271, 6.171], [8.308, 4.665, 6.347], [7.144, 5.593, 5.544], [2.264, 9.379, 8.918], [4.465, 1.882, 11.45], [2.872, 6.86, 6.163], [5.365, 10.351, 8.42], [4.611, 6.438, 9.923], [7.734, 9.245, 7.82], [4.314, 9.541, 10.815], [6.051, 6.814, 5.958], [0.722, 2.492, 11.144], [7.751, 3.126, 6.321], [4.089, 6.883, 13.98], [0.47, 8.978, 12.838], [2.793, 7.903, 13.718], [0.995, 6.325, 12.58], [1.903, 3.441, 7.407], [8.908, 6.253, 12.49], [0.908, 4.65, 6.884], [2.538, 3.148, 12.683], [7.401, 9.664, 11.786], [0.64, 10.018, 6.902], [0.274, 8.526, 6.411], [4.538, 0.976, 7.57], [0.892, 1.122, 10.38], [1.712, 7.989, 5.773], [8.608, 10.142, 12.719], [6.31, 3.715, 20.781], [2.477, 5.52, 22.646], [10.259, 2.227, 20.34], [10.45, 2.024, 22.439], [5.008, 7.449, 15.173], [2.478, 9.02, 22.649], [4.732, 2.124, 20.332], [5.202, 5.631, 20.398], [1.299, 0.442, 17.384], [10.369, 5.606, 20.415], [8.597, 6.491, 17.399], [3.944, 9.019, 24.046], [6.608, 0.276, 22.944], [7.723, 2.027, 22.647], [5.195, 5.525, 22.462], [6.608, 7.274, 22.945], [1.101, 9.712, 15.251], [5.238, 0.273, 24.419], [3.862, 7.131, 20.24], [8.054, 3.776, 24.463], [10.464, 9.406, 17.183], [6.561, 5.499, 18.889], [9.102, 4.022, 19.959], [7.72, 9.025, 22.649], [3.267, 1.996, 18.904], [3.943, 2.018, 24.046], [9.2, 2.024, 24.027], [10.492, 7.274, 24.394], [8.052, 0.277, 24.462], [10.449, 5.523, 22.439], [3.942, 5.519, 24.044], [5.195, 9.024, 22.463], [1.299, 7.009, 20.761], [2.231, 0.22, 19.191], [2.795, 7.268, 24.462], [8.591, 1.607, 19.383], [2.796, 3.769, 24.462], [5.239, 7.27, 24.419], [1.364, 0.269, 22.927], [9.002, 6.945, 20.28], [2.05, 7.442, 18.929], [1.363, 3.769, 22.924], [1.053, 0.669, 20.727], [2.795, 0.269, 24.467], [7.402, 3.555, 18.946], [9.2, 5.523, 24.027], [10.251, 5.812, 16.704], [6.803, 0.203, 16.861], [10.494, 3.771, 24.395], [9.998, 3.844, 16.826], [10.491, 0.274, 24.395], [5.239, 3.773, 24.42], [3.878, 0.239, 20.597], [5.196, 2.026, 22.463], [6.472, -0.078, 20.655], [6.034, 8.644, 18.549], [4.889, 8.943, 20.363], [3.874, 4.108, 20.064], [2.478, 2.018, 22.648], [7.732, 7.355, 18.934], [1.363, 7.27, 22.924], [9.199, 9.023, 24.027], [7.317, 0.184, 18.862], [7.722, 5.524, 22.647], [7.176, 3.397, 16.934], [6.371, 7.352, 20.801], [8.053, 7.274, 24.461], [6.608, 3.775, 22.945], [10.448, 9.024, 22.439], [2.335, 3.719, 16.772], [1.14, 3.803, 20.776], [0.806, 7.576, 17.03], [3.492, 0.007, 13.325], [4.613, 8.091, 17.042], [2.62, 10.321, 15.03], [10.182, 5.875, 14.762], [6.082, 10.219, 12.614], [6.751, 3.1, 15.27], [9.44, 0.999, 16.668], [7.264, 4.317, 14.397], [2.271, 3.803, 18.833], [3.112, 3.591, 14.888], [3.462, 9.09, 18.699], [0.754, 2.476, 18.636], [3.721, 9.615, 16.084], [6.065, 1.944, 18.905], [7.597, 1.586, 14.627], [2.643, 1.444, 15.394], [8.685, 9.222, 18.423], [3.516, 6.648, 17.63], [5.01, 2.956, 15.033], [0.613, 2.308, 16.46], [8.782, 9.345, 15.521], [0.976, 5.534, 18.613], [4.534, 0.25, 12.061], [0.907, 9.099, 19.002], [1.056, 3.09, 14.533], [8.106, 0.351, 15.776]]}, "run_times": ["melt and quench of 2 cells with the learned potential PET-MAD, 64 runs (170 atoms): 2,926 to 6,431 s each on 4 vCPUs (AMD EPYC, Intel Xeon).", "r²SCAN relaxation, 128 runs (170 atoms): 110 to 1,240 s each on 16 vCPUs (AMD EPYC, Intel Xeon).", "HSE06 single point, 3 runs (170 atoms): 637 to 2,384 s each on 16 vCPUs (AMD EPYC, Intel Xeon)."]}